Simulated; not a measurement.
{"material": "Cmcm LaRh(010) on Pm-3m HoHg(100)", "family": "joints between two conductors", "design": {"substrate": "HoHg", "film": "LaRh", "fit": 1}, "method": "One abrupt interface between two stoichiometric slabs in vacuum, at 0 K, with the film strained to the substrate. Indices are on the axes of each space group's standard setting. Each crystal was relaxed beforehand in r²SCAN+rVV10 in VASP. The learned potential PET-MAD ranked its faces and endings, and with D3 chose the arrangement, and but for magnetic metals and some other magnets set the film's thinning and inner displacements and each slab's far face, which DFT holds as they are. r²SCAN+rVV10 in our DFT code (PAW, 480 eV, dipole correction) relaxed up to 6 Å on each side of the interface, and the same atoms of each slab alone, for up to three pairs of endings. The values are those of the pair with the highest work of separation less the cost of its two cuts, which is the potential's less what the bare slabs gain in DFT.", "check_against_measurements": {"summary": "The works were compared with published values for 30 pairs. The 6 pairs of solid elements, whose values rest on estimated surface energies, were 0.27 J/m² off (root mean square), but the 24 of a metal on a carbide, nitride or boride, mostly measured as liquid drops and then raised by 28% (the median by which the solid metals' calculated surface energies exceed their liquids' measured surface tensions), were 1.3 J/m² too high on average, and their differences hardly beat predicting none (1.15 against 1.26 J/m²). The work functions of 41 faces, nearly all of elements, were 0.31 eV off, and 0.11 eV too low on average. Works between other compounds, and the distance, are unchecked. About a fifth of the library was added after this comparison: most of its magnets, ordered alloys and semimetals, every crystal of over 24 atoms, and those with Pr, Nd or a noble gas.", "properties": {"work of separation": {"bar": "missed, with an error in a change of 1.18 J/m², against a bar of 0.45 and 1.44 for predicting no change", "least_change_taken_as_resolved": "1.45 J/m²"}, "contact potential": {"bar": "missed, with an error in a change of 0.41 eV, against a bar of 0.30 and 0.82 for predicting no change", "least_change_taken_as_resolved": "0.45 eV"}}}, "known_limit": "Where our DFT code holds a lanthanide's 4f shell in the core, it uses pslibrary's PAW files with an added f projector. That projector was set by agreement with VASP, so a repeat in VASP isn't wholly independent.", "warnings": ["The 4f electrons of Ho are held in the core, as for a trivalent atom, by pslibrary's PAW files with an added f projector that was set by agreement with VASP.", "Nothing tests how far the two crystals would react in time, or whether this interface could be grown. Other faces, endings or oxygen contents can give very different values."], "caution": "Some of these results are doubtful; see the notes after them.", "substrate": {"formula": "HoHg", "space_group": "Pm-3m", "lattice_lengths_A": [3.66, 3.66, 3.66], "face": "(100)", "cells_in_the_ending": 1, "outer_planes_before_relaxing": "Ho, Hg at 1.8 Å", "on_the_relaxed_bare_face": "each element's outermost atom lies at a depth of 0.0 Å for Ho and 1.5 Å for Hg", "bare_work_function_eV": 3.45}, "film": {"formula": "LaRh", "space_group": "Cmcm", "lattice_lengths_A": [3.966, 11.513, 4.098], "face": "(010)", "cells_in_the_ending": 1, "outer_planes_before_relaxing": "La, Rh at 0.6 Å, Rh at 2.6 Å", "on_the_relaxed_bare_face": "each element's outermost atom lies at a depth of 0.0 Å for La and 0.6 Å for Rh", "note": "The lattice lengths are the unstrained crystal's, and the bare levels the strained film's.", "bare_work_function_eV": 2.88}, "fit": "4 cells of LaRh(010) on 5 of HoHg(100), with [001] along [012], in 67.0 Å² and 72 atoms; the film is strained by +3.2% and −0.1% in the plane and −2.2% along its normal", "values": {"work_of_separation_J_per_m2": 2.09, "shortest_distance_across_A": 2.78, "contact_potential_eV": -0.58}, "standard_errors": {}, "definitions": {"work_of_separation_J_per_m2": "The energy to part the interface into two relaxed slabs, with the film still strained.", "shortest_distance_across_A": "The shortest distance between an atom of the substrate and one of the film.", "contact_potential_eV": "The film's work function less the substrate's, on the bare faces that join."}, "search": ["the learned potential PET-MAD, with D3's dispersion, relaxed 32 placings of 2 pairs of endings, and has a work of separation of 2.24 J/m² for this one", "HoHg ends, before relaxing and in one cell of its face, in Ho, Hg at 1.8 Å", "LaRh ends, before relaxing and in one cell of its face, in La, Rh at 0.6 Å, Rh at 2.6 Å", "the potential has no spin, and was given Y in place of Ho"], "other_endings": ["in the same DFT with HoHg ending in Hg, Ho at 1.8 Å, which ranks 0.56 J/m² behind: contact potential −1.50 eV and work of separation 1.61 J/m², with a bare work function of 4.38 eV for HoHg and Rh–Hg nearest across (its joined cell's furthest atom, of Hg, moved 0.79 Å)"], "bonding": "shortest distance across 2.78 Å (Rh–Ho, the film's atom first); contacts within 1.17 times their covalent radii and 0.7 Å of both atoms' shortest: Rh–Ho 13.4 per nm² at 2.78–3.14 Å, Rh–Hg 1.5 per nm² at 3.00 Å, La–Ho 6.0 per nm² at 3.37–3.39 Å", "structure": {"cell_A": [[3.66, 7.32, 0.0], [-7.32, 3.66, 0.0], [0.0, 0.0, 38.4]], "symbols": "Hg Ho Hg Ho Hg Ho Hg Ho Hg Ho Hg Ho Hg Ho Hg Ho Hg Ho Hg Ho Hg Ho Hg Ho Hg Ho Hg Ho Hg Ho Hg Ho Hg Ho Hg Ho Hg Ho Hg Ho La Rh Rh La La Rh Rh La La Rh Rh La La Rh Rh La La Rh Rh La La Rh Rh La La Rh Rh La La Rh Rh La", "substrate_atoms": 40, "positions_from_the_learned_potential_A": [[-1.83, 5.48, 7.22], [-3.66, 3.66, 8.9], [-1.83, 5.5, 10.79], [-3.66, 3.66, 12.67], [-1.83, 5.49, 14.5], [-3.7, 3.64, 16.4], [-2.03, 5.57, 18.31], [-3.85, 3.41, 20.05], [-1.83, 9.14, 7.22], [-3.66, 7.32, 8.9], [-1.83, 9.16, 10.79], [-3.66, 7.32, 12.67], [-1.83, 9.15, 14.5], [-3.66, 7.32, 16.26], [-1.91, 8.94, 18.32], [-3.66, 7.32, 20.35], [-5.49, 5.48, 7.22], [-3.66, 10.98, 8.9], [-5.49, 5.5, 10.79], [0.0, 0.0, 12.67], [-5.49, 5.49, 14.5], [-7.28, 3.67, 16.4], [-5.41, 5.7, 18.33], [-7.13, 3.91, 20.05], [1.83, 5.48, 7.22], [-0.0, 3.66, 8.9], [1.83, 5.5, 10.79], [0.0, 3.66, 12.67], [1.83, 5.49, 14.5], [-0.01, 3.69, 16.4], [2.04, 5.41, 18.32], [-0.26, 3.84, 20.05], [-1.83, 1.82, 7.22], [-0.0, 7.32, 8.9], [-1.83, 1.84, 10.79], [0.0, 7.32, 12.67], [-1.83, 1.83, 14.5], [0.01, 7.27, 16.4], [-1.83, 1.83, 18.17], [0.25, 7.14, 20.06], [-1.84, 1.84, 31.18], [0.91, 2.75, 30.6], [-3.67, 2.75, 28.64], [-0.92, 3.67, 28.12], [-3.6, 2.73, 25.75], [-0.81, 3.84, 25.12], [-1.83, 1.83, 21.24], [1.02, 2.63, 22.87], [-0.01, 5.5, 31.18], [2.74, 6.41, 30.6], [-1.84, 6.41, 28.64], [0.91, 7.33, 28.12], [-1.89, 6.45, 25.76], [0.8, 7.17, 25.12], [-0.0, 5.5, 22.65], [2.59, 6.37, 22.87], [-5.5, 3.67, 31.18], [-2.75, 4.58, 30.6], [-0.01, 0.92, 28.64], [-4.58, 5.5, 28.12], [-0.1, 0.96, 25.75], [-4.66, 5.28, 25.11], [-5.49, 3.66, 22.66], [-2.59, 4.61, 22.88], [-3.67, 7.33, 31.18], [-0.92, 8.24, 30.6], [1.82, 4.58, 28.64], [-2.75, 9.16, 28.12], [1.87, 4.55, 25.76], [-2.68, 9.36, 25.11], [-3.66, 7.32, 23.14], [-1.02, 8.35, 22.88]], "relaxed_positions_A": [[-1.83, 5.48, 7.22], [-3.66, 3.66, 8.9], [-1.83, 5.5, 10.79], [-3.66, 3.66, 12.67], [-1.83, 5.49, 14.5], [-3.7, 3.69, 16.33], [-2.08, 5.61, 18.26], [-3.88, 3.34, 19.89], [-1.83, 9.14, 7.22], [-3.66, 7.32, 8.9], [-1.83, 9.16, 10.79], [-3.66, 7.32, 12.67], [-1.83, 9.15, 14.5], [-3.66, 7.32, 16.17], [-1.96, 8.91, 18.27], [-3.66, 7.32, 20.27], [-5.49, 5.48, 7.22], [-3.66, 10.98, 8.9], [-5.49, 5.5, 10.79], [0.0, 0.0, 12.67], [-5.49, 5.49, 14.5], [-7.28, 3.63, 16.33], [-5.35, 5.74, 18.27], [-7.1, 3.98, 19.89], [1.83, 5.48, 7.22], [-0.0, 3.66, 8.9], [1.83, 5.5, 10.79], [0.0, 3.66, 12.67], [1.83, 5.49, 14.5], [0.03, 3.69, 16.33], [2.09, 5.37, 18.27], [-0.3, 3.87, 19.86], [-1.83, 1.82, 7.22], [-0.0, 7.32, 8.9], [-1.83, 1.84, 10.79], [0.0, 7.32, 12.67], [-1.83, 1.83, 14.5], [-0.03, 7.29, 16.33], [-1.83, 1.83, 18.0], [0.3, 7.11, 19.86], [-1.84, 1.83, 31.23], [0.91, 2.75, 30.65], [-3.67, 2.75, 28.69], [-0.92, 3.67, 28.17], [-3.63, 2.74, 25.7], [-0.83, 3.82, 25.04], [-1.83, 1.83, 21.01], [1.03, 2.64, 22.72], [-0.01, 5.49, 31.23], [2.74, 6.41, 30.65], [-1.84, 6.41, 28.69], [0.91, 7.33, 28.17], [-1.87, 6.44, 25.71], [0.81, 7.17, 25.04], [-0.0, 5.49, 22.53], [2.6, 6.33, 22.72], [-5.5, 3.66, 31.23], [-2.75, 4.58, 30.65], [-0.01, 0.92, 28.69], [-4.58, 5.5, 28.17], [-0.05, 0.94, 25.7], [-4.65, 5.34, 25.09], [-5.49, 3.66, 22.56], [-2.6, 4.65, 22.73], [-3.67, 7.32, 31.23], [-0.92, 8.24, 30.65], [1.82, 4.58, 28.69], [-2.75, 9.16, 28.17], [1.85, 4.55, 25.71], [-2.7, 9.32, 25.09], [-3.66, 7.32, 23.1], [-1.03, 8.34, 22.73]], "largest_force_eV_per_A": 0.042}, "notes_on_the_results": {"warnings": ["The joined cell has rearranged, moving an atom of Rh in LaRh by 2.2 Å, and another search could end elsewhere."]}, "run_times": ["structure search with the learned potential PET-MAD and D3 (72 atoms): 112 s on 16 vCPUs (AMD EPYC).", "r²SCAN+rVV10 relaxation of a slab in our DFT code, 2 runs (72 atoms): 169 to 230 s each on 16 vCPUs (AMD EPYC).", "r²SCAN+rVV10 single point of a slab in our DFT code, 3 runs (40 to 72 atoms): 36 to 340 s each on 16 vCPUs (AMD EPYC).", "r²SCAN+rVV10 relaxation of a slab in our DFT code, 2 runs (40 atoms): 79 s each on 16 vCPUs (AMD EPYC).", "r²SCAN+rVV10 single point of a slab in our DFT code, 2 runs (32 to 40 atoms): 103 to 163 s each on 16 vCPUs (AMD EPYC).", "r²SCAN+rVV10 relaxation of a slab in our DFT code (32 atoms): 111 s on 16 vCPUs (AMD EPYC)."]}